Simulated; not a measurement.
{"formula": "SrY12Co6", "space_group": "Im-3", "property": "electric field gradients and quadrupole couplings", "method": {"name": "r²SCAN", "program": "dft", "known_error": "In our tests on 74 crystals, none a known magnet or with a U, 83 quadrupole couplings lay typically 10% from the measured ones, but small ones can be far off, and in four salts with nearly degenerate d orbitals Fe's Mössbauer splittings were mostly 1.6 to 3 times too large."}, "notes": ["The gradients are for atoms at rest. Vzz is the tensor's principal value of largest size. A coupling is the size of eQVzz/h, for the isotope's tabulated quadrupole moment Q (Stone, IAEA, INDC(NDS)-0833, 2021).", "The gradients are those of the magnetic state, whose order, uneven filling of the orbitals or slight distortion can give a site a gradient or an asymmetry that the structure's symmetry forbids. Where it makes a site's atoms differ, the largest is given. An NQR line leaves out the hyperfine field of that order, which would split it.", "The remaining notes are on the crystal's structure and ground state.", "r²SCAN puts the magnetic metals Cr, Fe and Co too low in energy beside many of their compounds, so one that has been made can seem unstable, most of all where that element is among its competing phases.", "r²SCAN can give a metal moments that are too large, or that the real one lacks, and can choose the wrong order."], "caution": "Some of these results are doubtful; see the notes after them.", "values": {"sites": {"Y": {"Vzz_1e21_V_per_m2": -5.63, "asymmetry": 0.22}, "Sr": {"Vzz_1e21_V_per_m2": 0.0}, "Co": {"Vzz_1e21_V_per_m2": -3.46, "asymmetry": 0.83, "Vzz_axis": "along ⟨100⟩", "isotope": "59Co", "quadrupole_coupling_size_MHz": 35.1, "highest_NQR_line_MHz": 6.97}}}, "structure": {"cell": {"a": 9.965}, "sites": [["Y", "24g", 0, 0.1943, 0.3154], ["Sr", "2a", 0, 0, 0], ["Co", "12e", 0.1094, 0, 0.5]], "relaxed_in": "r²SCAN", "starting_structure": "a guess, made by putting other elements into a known structure and scaling its cell"}, "ground_state": {"method": "r²SCAN", "program": "dft", "energy_above_hull_meV_per_atom": 85, "magnetic_order": "ferromagnetic"}, "notes_on_the_results": {"notes": ["By Löwdin's projections, Co's d orbitals hold 7.97 electrons, and dxy + dx²−y² − (dxz + dyz)/2 − dz² is −0.03, with z along the axis of Vzz. These counts move charge from anions to cations, so they compare only between sites with like neighbours, and to about 0.03 electron. A positive imbalance makes Vzz more positive, but uneven p orbitals, which aren't counted, often outweigh it.", "At Y, a coarser mesh of k-points may change the gradient by up to a quarter, or by 0.04 × 10²¹ V/m² where it is small.", "Where the asymmetry is near 1, Vzz's sign and axis say little."]}, "run_times": {"this_property": ["r²SCAN single point with electric field gradients, 2 runs (19 atoms, spin-polarised): 69 s (6×6×6 k-mesh) and 93 s (8×8×8 k-mesh) on 16 vCPUs.", "r²SCAN single point (19 atoms, 6×6×6 k-mesh, spin-polarised): 81 s on 16 vCPUs (Intel Xeon).", "Together these used 65 vCPU-minutes."]}}